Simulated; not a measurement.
{"formula": "In2Ga4Bi", "space_group": "P2/m", "property": "Bader charges", "method": {"name": "r²SCAN, with Bader's analysis of the density", "program": "our DFT code", "known_error": "In our tests on over 100 crystals, our DFT code's and VASP's mean charges of an element differed by 0.01 e in the median, and by about 0.3 e at most, in perchlorates, where our DFT code's match a calculation with all the electrons."}, "notes": ["Sites are numbered by element in the order of the structure's list, and are given only where an element's atoms differ by 0.05 e or more.", "A Bader charge is not an oxidation state: in a salt it's usually smaller, and in an alloy it also counts how the atoms share the space.", "Our own script averages the atoms' charges, and gives any maximum of the density on a bond between two like atoms of a non-metal or metalloid to those atoms.", "Electrons between the atoms, as in an electride, count as an atom's unless the density has a maximum there.", "The values leave out spin–orbit coupling."], "structure": {"cell": {"a": 3.24, "b": 3.438, "c": 14.689, "beta": 96.18}, "sites": [["In", "2m", 0.2957, 0, 0.5919], ["Ga", "2m", 0.4124, 0, 0.8266], ["Ga", "2n", 0.1375, 0.5, 0.2744], ["Bi", "1e", 0.5, 0.5, 0]], "relaxed_in": "r²SCAN", "starting_structure": "a calculated one from the Alexandria database"}, "values": {"mean_charges_e": {"In": 0.09, "Ga": -0.04, "Bi": -0.04}, "charges_of_unlike_sites_e": {"Ga1": 0.03, "Ga2": -0.1}, "mean_basin_volumes_Å3": {"In": 25.9, "Ga": 19.9, "Bi": 31.5}}, "ground_state": {"method": "r²SCAN", "program": "our DFT code", "energy_above_hull_meV_per_atom": 141, "magnetic_order": "none"}, "notes_on_the_results": {"notes": ["The remaining notes are on the crystal's structure and ground state.", "The crystal's structure is within 0.1 Å of space group Cmmm."]}, "run_times": {"this_property": ["Our DFT code, r²SCAN single point with Bader charges (7 atoms, 546 k-points): 14 s on 16 vCPUs (AMD EPYC)."]}}